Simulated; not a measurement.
{"formula": "CsLiNpSe3", "space_group": "Cmcm", "property": "Mössbauer parameters", "of": {"nucleus": "237Np"}, "method": {"name": "r²SCAN+rVV10", "program": "dft", "known_error": "In our tests its isomer shifts missed 6 measured ones by 6 mm/s on average, of a range of 92."}, "notes": ["The parameters are for atoms at rest. They are calculated with harder PAW data than usual. Velocities are for the γ ray of 59.54 keV. The coupling is eQVzz, for the ground level's tabulated quadrupole moment Q of +3886 mb (Stone, IAEA, INDC(NDS)-0833, 2021).", "The isomer shift is against NpAl₂, from the density at the nucleus by a straight line that is fitted to the measured shifts of 6 sites. So few sites, of which only one is in a metal, make the known error itself unsure. The one of Np(VI) was missed by 16 mm/s when it was left out of the fit. We haven't compared this nucleus's calculated couplings with measured ones.", "Spin–orbit coupling is left out, which can move the gradients at and beside Np. In our tests it moved some heavy elements' by next to nothing, and Bi's in Bi₂Se₃ by over half.", "The gradients are those of the magnetic state, whose order, uneven filling of the orbitals or slight distortion can give a site a gradient or an asymmetry that the structure's symmetry forbids.", "The remaining notes are on the crystal's structure and ground state.", "A partly filled 5f shell has several states in r²SCAN, and a calculation can end in one that is up to 0.1 eV per atom above the lowest, with another gap and another ranking of the magnetic orders.", "The ground state's moments on neptunium are the spins alone, without the orbital moments that spin–orbit coupling brings. The real moments on neptunium, and their order, may be quite different, or they may vanish.", "r²SCAN puts the filled 5f levels of neptunium too high and the empty ones too low, so the real gap may be much wider than r²SCAN's.", "With spin–orbit coupling a gap in r²SCAN+rVV10 is usually too narrow, so it needn't be nearer the real one than the gap without.", "r²SCAN+rVV10 can choose the wrong magnetic order, or give one to a crystal that really has none."], "caution": "The crystal's structure or ground state is in some doubt; see the notes after the results.", "structure": {"cell": {"a": 4.24, "b": 15.312, "c": 10.95}, "sites": [["Cs", "4c", 0, 0.2603, 0.25], ["Li", "4c", 0, 0.5403, 0.25], ["Np", "4a", 0, 0, 0], ["Se", "4c", 0, 0.9514, 0.25], ["Se", "8f", 0, 0.3814, 0.5477]], "relaxed_in": "r²SCAN+rVV10", "starting_structure": "a calculated one from the Open Quantum Materials Database"}, "values": {"sites": {"Np": {"isomer_shift_mm_per_s": 0, "quadrupole_coupling_mm_per_s": null}}}, "ground_state": {"method": "r²SCAN+rVV10", "program": "dft", "energy_above_hull_meV_per_atom": 0, "magnetic_order": "ferromagnetic", "kind_of_order_is_decided_in_this_method": false}, "notes_on_the_results": {"notes": ["At Np the calculation gives a quadrupole coupling eQVzz of −28.20 mm/s, from Vzz = −14.4 along a and η = 0.85, with Vzz in 10²¹ V/m².", "No quadrupole coupling is given as a value, since the f shell may be partly filled, and this calculation can't be relied on for which of its orbitals are filled.", "No hyperfine field is given, since at Np it usually comes mostly from the 5f electrons' orbital moment, which needs spin–orbit coupling.", "The remaining notes are on the crystal's structure and ground state.", "The magnetic order is undecided, since the lowest states are too close to rank with confidence."]}, "run_times": {"this_property": ["r²SCAN+rVV10 single point with electric field gradients (12 atoms, 81 k-points, spin-polarised, 800 eV cutoff): 8.3 min on 16 vCPUs (Intel Xeon)."]}}